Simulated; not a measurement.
{"formula": "U2Mo3Ge4", "space_group": "P2_1/c", "property": "relaxed structure and formation energy", "method": {"name": "r²SCAN", "program": "dft", "known_error": "On compounds of Pa to Cm in our tests, with or without rVV10, it missed over 50 measured formation enthalpies by 0.07 to 0.08 eV per atom and 147 volumes by 2.2% on average. Its competing phases and elements may have used any of our builds. Put on one zero, their energies agreed within 0.13 meV per atom in nine of ten, but about one magnetic run in fifty ended in another state."}, "notes": ["A learned potential took the relaxation's first steps, and DFT finished it. No distortion of lower symmetry was looked for, except any that an order of spins or orbitals brings, so the crystal may be unstable against one.", "The values with spin–orbit coupling rest on a further run, with no atom moved and the spins started along c. All the others leave it out. With Pa to Cm we haven't tested the coupling's effect on the formation energy against measurement, and it can differ much between functionals and between programs.", "The hull is built from a list of measured and predicted phases of these elements, in the same method. Most of those were relaxed by a learned potential and then loosely by DFT, which in a few left the potential's cell as it was.", "In our tests the cohesive energies of 22 transition metals missed by 0.4 eV per atom on average, and a compound carries its elements' errors in proportion.", "In our tests the cohesive energies of Th to Cm missed by up to 1 eV per atom.", "The states at the Fermi level are averaged over about 0.1 eV.", "A label such as Mo1 counts that element's sites, in the structure's order.", "Our list of phases has no other structure of this formula, so none was compared.", "A partly filled 5f shell has several states in r²SCAN, and a calculation can end in one that is up to 0.1 eV per atom above the lowest, with another gap and another ranking of the magnetic orders. In our tests, r²SCAN's volumes for metals with moments on uranium ran from 4% too small to 7% too large.", "The moments on uranium are the spins alone, without the orbital moment, which opposes the spin and is usually as large or larger. The real moments on uranium, and their order, may be quite different, and in many such metals they vanish.", "Uranium has no stable isotope, so this crystal is radioactive.", "DFT can miss strong correlation in the 5f bands of uranium, so the real states at the Fermi level may be quite different.", "r²SCAN can give a metal moments that are too large, or that the real one lacks, and can choose the wrong order."], "values": {"formation_energy_eV_per_atom": -0.326, "energy_above_hull_meV_per_atom": 4, "cohesive_energy_eV_per_atom": 5.14, "band_gap_eV": 0.0, "states_at_fermi_level_per_eV_per_atom": 0.72, "unenhanced_sommerfeld_coefficient_mJ_per_K2_per_mol_of_atoms": 1.7, "density_g_per_cm3": 10.81, "volume_Å3_per_atom": 17.99, "magnetic_order": "ferromagnetic", "kind_of_order_is_decided_in_this_method": true, "net_moment_μB_per_formula_unit": 4.43, "formation_energy_with_spin_orbit_eV_per_atom": -0.341, "band_gap_with_spin_orbit_eV": 0.0, "states_at_fermi_level_with_spin_orbit_per_eV_per_atom": 0.66, "dimensions_of_bonding": 3, "is_polar": false, "nearest_neighbours_Å": {"Mo–Ge": 2.57, "U–Ge": 2.88}, "neighbours": {"U": "7 Ge at 2.88 to 3.03 Å, 4 Mo at 3.17 to 3.35 Å and 3 U (1 at 3.44 and 2 at 3.65 Å)", "Mo1": "6 Ge (2 at 2.69 and 4 at 2.70 Å), 4 Mo (2 at 3.11 and 2 at 3.16 Å) and 4 U (2 at 3.32 and 2 at 3.35 Å)", "Mo2": "6 Ge at 2.57 to 2.72 Å, 2 Mo at 3.11 and 3.16 Å and 2 U at 3.17 and 3.33 Å", "Ge1": "5 Mo at 2.61 to 2.72 Å, 1 Ge at 2.75 Å and 3 U (1 at 2.88, 1 at 2.95 and 1 at 2.97 Å)", "Ge2": "4 Mo at 2.57 to 2.70 Å, 1 Ge at 2.73 Å and 4 U (1 at 2.89, 1 at 2.96 and 2 at 3.03 Å)"}, "lowest_mixture_of_other_formulas": [{"formula": "U3MoGe5", "space_group": "P6_3/mcm", "share_of_atoms": 0.667, "formation_energy_eV_per_atom": -0.426, "structure_is_by_analogy": true}, {"formula": "Mo3Ge", "space_group": "Pm-3n", "share_of_atoms": 0.296, "formation_energy_eV_per_atom": -0.155, "structure_is_from": "the Materials Project"}, {"formula": "Mo", "share_of_atoms": 0.037}], "energy_above_that_mixture_meV_per_atom": 4}, "structure": {"cell": {"a": 7.059, "b": 7.043, "c": 6.917, "beta": 109.65}, "sites": [["U", "4e", 0.3111, 0.1663, 0.4481], ["Mo", "2a", 0, 0, 0], ["Mo", "4e", 0.2554, 0.6551, 0.2452], ["Ge", "4e", 0.0067, 0.6408, 0.8644], ["Ge", "4e", 0.4034, 0.5479, 0.634]], "relaxed_in": "r²SCAN", "before_relaxation": {"source": "a calculated one from the Materials Project", "space_group": "P2_1/c", "cell": {"a": 7.058, "b": 7.037, "c": 6.915, "beta": 109.66}, "sites": [["U", "4e", 0.3113, 0.1659, 0.4481], ["Mo", "2a", 0, 0, 0], ["Mo", "4e", 0.2559, 0.6554, 0.245], ["Ge", "4e", 0.0065, 0.6409, 0.8644], ["Ge", "4e", 0.4033, 0.5476, 0.6336]]}}, "notes_on_the_results": {"notes": ["The formation energy is relative to α-U, bcc Mo and diamond Ge.", "The relaxed crystal is itself among the listed phases, one from the Materials Project, and the Materials Project or the COD lists a sample in its space group."]}, "run_times": {"relaxation_and_ground_state": ["r²SCAN single point (18 atoms, 36 k-points, spin-polarised): 2.2 min on 4 vCPUs (AMD EPYC).", "r²SCAN single point (18 atoms, 150 k-points, spin-polarised, light settings): 97 s on 16 vCPUs (AMD EPYC).", "r²SCAN relaxation, 2 runs (spin-polarised): 6.2 min (18 atoms, 150 k-points, 6 steps) and 22 min (36 atoms, 72 k-points, 7 steps) on 16 vCPUs (AMD EPYC).", "r²SCAN single point, 18 runs: from 12 s (18 atoms, 150 k-points, light settings) to 1.9 min (36 atoms, 144 k-points, spin-polarised) on 16 vCPUs (AMD EPYC), summing to 17 min.", "r²SCAN single point with band energies (18 atoms, 288 k-points, bands at 222 k-points, spin-polarised): 1.7 min on 16 vCPUs (AMD EPYC).", "r²SCAN single point with density of states (18 atoms, 72 k-points, 576-point k-mesh for the density of states, spin-polarised): 40 s on 16 vCPUs (AMD EPYC).", "r²SCAN+SOC single point with density of states (18 atoms, 72 k-points, 576-point k-mesh for the density of states): 2.1 min on 16 vCPUs (AMD EPYC).", "Together these used 14 vCPU-hours."]}}